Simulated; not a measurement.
{"material": "amorphous SiO₂/largely crystalline HfO₂ with an oxide layer of 50% La and 50% Sm", "family": "dipole layers between amorphous silica and largely crystalline hafnia", "design": {"dopant": "La", "codopant": "Sm", "share": 50}, "added_cations_1e14_per_cm2": {"La": 3.63, "Sm": 3.63}, "method": "Learned potentials made this structure. NEP89 quenched the two films, and PET-MAD relaxed them, and then, with every mass set to 25 u, melted the middle of the stack at 5000 K, held it at 3200 K for 4.5 ps, cooled it to 1400 K in 9 ps and then to 100 K, and relaxed it. r²SCAN in our DFT code at 500 eV (PAW, Γ point, dipole correction) then relaxed it for up to 12 steps, towards 0.12 eV/Å. Atoms tagged 0 stayed where the potentials put them, and those tagged 2 moved as one body. The undoped stacks' and crystalline oxides' values were calculated beforehand in our DFT code, with the same PAW files. A threshold shift is the vacuum step of a blank, which is the same stack with a layer of HfO₂, less this stack's. The learned potential is poor for open 4f shells, so it melted Y in place of Sm, and only the DFT relaxation tells the two apart. There Sm is trivalent, with its 4f electrons held in the core, so their levels are left out of the gap.", "check_against_measurements": "This method missed its check: for six elements, differences between mean shifts were 0.32 V off, where 0.25 was allowed and predicting no change gives 0.44. That supports a large change's direction, and not its size. The other quantities are unchecked. No measured shift was compared for Sm.", "limits": "There is no silicon channel, gate metal or fixed charge, and the layer was put at the interface by hand. The potentials have no explicit long-range electrostatics. PET-MAD's energies favour large dipoles more than r²SCAN's do, so it probably exaggerates differences between layers. The slab's free faces can set its gap. The melt's height is fixed by an assumed volume for each oxide, which the added thickness mostly repeats.", "note": "This is one small glass. Its step scatters from glass to glass by 0.6 to 1.2 V, depending on the layer, so only the mean of many is a prediction. A state's shares are as our DFT code divides it among the atoms, and another division would give other shares.", "caution": "Some of these results are doubtful; see the notes after them.", "zero_of_the_shifts": "The blank only adds HfO₂ to HfO₂, which should shift nothing, yet its vacuum step lies 0.26 ± 0.05 V from that of the stack with no layer, for an unknown cause. So the zero of these shifts is unsure by about that much, and those from the blank were mostly more negative than the measured ones.", "threshold_shift_of_all_cells_V": {"mean": -0.546, "standard_error": 0.072, "cells": 128, "mean_from_the_stack_with_no_layer": -0.282}, "r2SCAN": {"vacuum_step_hafnia_less_silica_eV": -1.705, "slab_gap_eV": 4.448, "highest_filled_state_shares": {"Si": 0.01, "O": 0.95, "Hf": 0.02, "Sm": 0.0, "La": 0.02}, "lowest_empty_state_shares": {"Si": 0.0, "O": 0.42, "Hf": 0.56, "Sm": 0.0, "La": 0.02}, "threshold_shift_V": -0.6, "largest_force_left_eV_per_angstrom": 0.415, "dopants": {"La": {"effective_coordination_number": 5.09, "oxygen_bond_angstrom": 2.386, "share_of_its_oxygens_on_Si": 0.75, "share_of_its_oxygens_on_Hf": 0.5}, "Sm": {"effective_coordination_number": 5.66, "oxygen_bond_angstrom": 2.321, "share_of_its_oxygens_on_Si": 0.3, "share_of_its_oxygens_on_Hf": 0.7}}, "Si_O_Si_bridges": 40, "oxygens_on_one_Si": 16, "O_O_bonds": 0}, "structure_from_the_learned_potentials": {"cell_angstrom": [10.5, 10.5, 30.0], "elements": "Si O Si Si Si O O Si O O Si O O O O O Si O Si O O O O Si O Si Si O O O O Si O O O Si Si Si O O O Si Si Si Si O Si O O O O O O Si O O Si O O O O O O O O O Si O O Si O O Hf Hf O O O O Hf O Hf O O O O O O O Hf O O O O Hf Hf O O O Hf Hf O O Hf Hf O O O Hf O O O O O O O Hf Hf O Hf O O O O O O O O Hf O Hf O Hf Hf O O Hf O Hf O Hf O Hf Hf O Sm O O O O O La O Sm O O La O La Sm Sm O O La O", "tags": "00010100000110000111010101100011010000111011011010101100001101001110101121222121112211121121222212212221221122112221221111221112121121122122111111111111111111111111", "positions_angstrom": [[4.517, 4.554, 6.452], [3.075, 4.313, 7.146], [4.161, 9.939, 6.47], [6.568, 8.604, 12.593], [8.043, 7.101, 6.535], [4.04, 0.662, 10.542], [4.951, 3.144, 5.796], [3.866, 0.668, 8.95], [1.1, 3.578, 8.813], [8.564, 9.489, 8.901], [5.426, 1.963, 6.813], [9.937, 10.032, 11.2], [10.464, 2.578, 13.217], [9.339, 2.092, 8.541], [1.422, 2.11, 6.705], [8.844, 5.83, 5.939], [1.598, 0.598, 7.286], [5.956, 9.452, 13.915], [2.815, 0.658, 11.634], [7.364, 9.423, 11.394], [9.036, 8.365, 6.597], [3.557, 5.961, 11.081], [6.899, 2.22, 7.379], [5.933, 3.245, 15.857], [2.257, 0.732, 8.764], [5.103, 6.34, 11.335], [8.732, 9.156, 10.514], [7.51, 6.721, 8.033], [4.508, 1.939, 8.167], [8.569, 0.456, 6.644], [1.803, 4.085, 11.943], [10.204, 6.931, 11.804], [5.689, 4.797, 7.559], [7.023, 3.459, 17.081], [2.621, 10.382, 6.25], [6.006, 6.187, 8.332], [9.541, 4.578, 6.654], [8.461, 1.982, 7.16], [1.064, 6.45, 11.064], [5.859, 6.105, 9.921], [9.178, 7.583, 10.714], [9.264, 9.726, 7.434], [10.408, 1.738, 14.621], [2.206, 5.647, 11.895], [1.624, 3.633, 7.26], [2.08, 9.69, 11.626], [0.594, 9.639, 12.302], [5.227, 0.574, 5.998], [5.281, 7.888, 11.864], [0.638, 4.596, 6.395], [9.468, 0.455, 15.182], [5.017, 7.252, 7.611], [0.688, 0.034, 13.628], [5.822, 8.988, 15.502], [9.304, 4.631, 8.288], [4.519, 5.859, 5.462], [5.155, 7.275, 5.984], [0.322, 10.137, 7.478], [7.564, 7.544, 13.254], [3.499, 1.075, 13.022], [6.736, 7.377, 5.6], [5.901, 7.368, 15.664], [4.384, 8.617, 5.563], [4.37, 9.854, 8.109], [9.718, 5.724, 12.729], [9.987, 3.364, 10.784], [0.708, 2.917, 11.808], [8.979, 3.137, 6.138], [2.405, 6.023, 13.476], [10.008, 3.449, 9.173], [1.564, 1.658, 11.288], [5.696, 5.417, 12.506], [3.701, 2.991, 23.018], [1.817, 6.844, 20.397], [8.944, 1.58, 22.533], [3.703, 1.619, 24.493], [1.954, 4.109, 22.716], [3.554, 0.216, 20.026], [0.202, 2.995, 23.014], [7.218, 2.78, 20.78], [5.357, 1.439, 20.331], [0.034, 5.647, 20.362], [5.45, 1.581, 22.532], [3.699, 6.879, 24.464], [7.116, 9.41, 16.445], [8.939, 2.946, 18.752], [7.243, 0.311, 20.766], [1.956, 9.366, 22.704], [5.523, 6.793, 20.353], [2.274, 2.704, 18.709], [7.202, 4.44, 24.537], [8.756, 5.834, 15.45], [3.698, 4.437, 24.538], [0.204, 8.249, 22.984], [5.45, 5.587, 24.102], [8.95, 4.106, 22.722], [8.818, 0.132, 18.715], [3.707, 9.675, 24.522], [8.954, 0.325, 24.11], [0.142, 9.286, 18.916], [5.449, 4.107, 22.726], [0.204, 4.439, 24.531], [7.204, 8.246, 22.989], [3.692, 4.239, 18.171], [0.201, 6.879, 24.456], [5.447, 6.834, 22.51], [3.722, 2.637, 20.99], [8.862, 6.684, 20.361], [5.459, 9.364, 22.707], [1.954, 6.839, 22.506], [1.979, 8.401, 15.257], [3.128, 5.565, 16.744], [7.199, 1.621, 24.494], [0.206, 9.677, 24.522], [0.203, 1.62, 24.484], [9.007, 1.508, 20.348], [3.706, 8.247, 22.986], [7.199, 6.879, 24.465], [6.968, 4.068, 19.195], [2.489, 5.223, 19.498], [1.306, 1.54, 15.458], [5.744, 0.214, 18.664], [8.946, 6.836, 22.507], [7.208, 9.676, 24.528], [8.235, 5.582, 18.278], [5.255, 5.349, 18.956], [1.843, 8.104, 18.861], [1.953, 5.587, 24.095], [7.169, 8.051, 20.875], [7.199, 2.993, 23.019], [0.219, 2.716, 20.868], [7.166, 9.469, 19.333], [8.951, 5.587, 24.097], [8.803, 8.109, 18.857], [3.72, 7.668, 20.793], [5.456, 0.325, 24.111], [1.957, 1.583, 22.531], [8.984, 4.338, 16.697], [8.954, 9.364, 22.705], [1.957, 0.325, 24.108], [7.205, 5.509, 20.644], [2.098, 1.539, 20.392], [0.705, 9.8, 15.699], [0.365, 0.309, 20.203], [0.553, 4.032, 19.085], [6.29, 4.429, 14.85], [9.413, 2.841, 15.476], [6.086, 1.737, 15.332], [0.297, 4.869, 17.094], [4.371, 3.369, 16.29], [4.323, 5.834, 14.848], [1.335, 10.229, 17.565], [3.788, 9.279, 18.354], [4.489, 9.641, 16.183], [5.301, 2.875, 18.934], [3.646, 1.156, 15.139], [5.665, 8.081, 18.8], [7.924, 1.086, 16.692], [8.026, 7.414, 16.796], [7.704, 5.469, 13.422], [0.2, 8.13, 12.832], [10.006, 8.356, 16.452], [0.833, 6.502, 15.244], [0.091, 8.117, 20.801]]}, "structure_after_r2SCAN": {"cell_angstrom": [10.5, 10.5, 30.0], "elements": "Si O Si Si Si O O Si O O Si O O O O O Si O Si O O O O Si O Si Si O O O O Si O O O Si Si Si O O O Si Si Si Si O Si O O O O O O Si O O Si O O O O O O O O O Si O O Si O O Hf Hf O O O O Hf O Hf O O O O O O O Hf O O O O Hf Hf O O O Hf Hf O O Hf Hf O O O Hf O O O O O O O Hf Hf O Hf O O O O O O O O Hf O Hf O Hf Hf O O Hf O Hf O Hf O Hf Hf O Sm O O O O O La O Sm O O La O La Sm Sm O O La O", "tags": "00010100000110000111010101100011010000111011011010101100001101001110101121222121112211121121222212212221221122112221221111221112121121122122111111111111111111111111", "positions_angstrom": [[4.517, 4.554, 6.452], [3.075, 4.313, 7.146], [4.161, 9.939, 6.47], [6.31, 8.825, 12.366], [8.043, 7.101, 6.535], [4.047, 0.731, 10.531], [4.951, 3.144, 5.796], [3.866, 0.668, 8.95], [1.1, 3.578, 8.813], [8.564, 9.489, 8.901], [5.426, 1.963, 6.813], [9.912, 10.087, 11.25], [10.474, 2.759, 13.137], [9.339, 2.092, 8.541], [1.422, 2.11, 6.705], [8.844, 5.83, 5.939], [1.598, 0.598, 7.286], [5.496, 9.668, 13.554], [2.75, 0.795, 11.53], [7.272, 9.648, 11.299], [9.036, 8.365, 6.597], [3.381, 6.137, 10.787], [6.899, 2.22, 7.379], [5.626, 3.39, 15.682], [2.257, 0.732, 8.764], [4.899, 6.5, 11.175], [8.673, 9.274, 10.532], [7.51, 6.721, 8.033], [4.508, 1.939, 8.167], [8.569, 0.456, 6.644], [1.806, 4.164, 11.78], [10.128, 7.014, 11.735], [5.689, 4.797, 7.559], [6.619, 3.416, 16.979], [2.621, 10.382, 6.25], [6.006, 6.187, 8.332], [9.541, 4.578, 6.654], [8.461, 1.982, 7.16], [0.873, 6.467, 10.864], [5.852, 6.045, 9.927], [9.001, 7.676, 10.773], [9.264, 9.726, 7.434], [10.029, 2.174, 14.566], [2.091, 5.754, 11.673], [1.624, 3.633, 7.26], [2.09, 9.794, 11.532], [0.644, 9.692, 12.29], [5.227, 0.574, 5.998], [5.147, 8.087, 11.467], [0.638, 4.596, 6.395], [9.218, 0.754, 14.735], [5.017, 7.252, 7.611], [0.914, -0.014, 13.656], [5.233, 9.322, 15.141], [9.304, 4.631, 8.288], [4.519, 5.859, 5.462], [5.155, 7.275, 5.984], [0.322, 10.137, 7.478], [7.242, 7.78, 13.146], [3.361, 1.436, 12.86], [6.736, 7.377, 5.6], [5.289, 7.713, 15.426], [4.384, 8.617, 5.563], [4.37, 9.854, 8.109], [9.651, 5.846, 12.718], [9.916, 3.452, 10.768], [0.687, 3.016, 11.711], [8.979, 3.137, 6.138], [2.254, 6.195, 13.237], [10.008, 3.449, 9.173], [1.446, 1.722, 11.145], [5.289, 5.672, 12.508], [3.091, 3.229, 22.817], [1.226, 7.067, 20.185], [8.335, 1.818, 22.331], [3.094, 1.857, 24.291], [1.344, 4.347, 22.514], [2.954, 0.434, 19.897], [-0.407, 3.233, 22.812], [6.57, 3.027, 20.618], [4.736, 1.668, 20.141], [-0.552, 5.9, 20.135], [4.84, 1.819, 22.331], [3.089, 7.117, 24.262], [6.515, 9.776, 16.055], [8.35, 3.14, 18.692], [6.61, 0.559, 20.626], [1.346, 9.604, 22.503], [4.947, 7.019, 20.093], [1.754, 2.918, 18.492], [6.592, 4.678, 24.335], [8.406, 6.304, 15.211], [3.088, 4.675, 24.337], [-0.405, 8.487, 22.783], [4.84, 5.825, 23.901], [8.34, 4.344, 22.52], [8.18, 0.374, 18.56], [3.098, 9.913, 24.321], [8.345, 0.563, 23.909], [-0.449, 9.517, 18.674], [4.84, 4.345, 22.525], [-0.406, 4.677, 24.33], [6.595, 8.484, 22.787], [3.125, 4.435, 17.966], [-0.409, 7.117, 24.255], [4.837, 7.072, 22.309], [3.116, 2.892, 20.787], [8.283, 6.937, 20.213], [4.849, 9.602, 22.506], [1.344, 7.077, 22.305], [1.39, 8.402, 15.529], [2.486, 5.596, 16.418], [6.589, 1.859, 24.292], [-0.404, 9.915, 24.321], [-0.406, 1.858, 24.282], [8.428, 1.738, 20.176], [3.096, 8.485, 22.784], [6.589, 7.117, 24.263], [6.404, 4.241, 18.997], [1.944, 5.488, 19.235], [0.83, 1.922, 15.495], [5.103, 0.404, 18.511], [8.336, 7.074, 22.306], [6.598, 9.914, 24.326], [7.606, 5.763, 17.957], [4.69, 5.563, 18.698], [1.159, 8.252, 18.616], [1.343, 5.825, 23.894], [6.548, 8.29, 20.701], [6.589, 3.231, 22.818], [-0.358, 2.941, 20.703], [6.564, 9.737, 19.194], [8.342, 5.825, 23.896], [8.206, 8.324, 18.724], [3.137, 7.905, 20.529], [4.847, 0.563, 23.91], [1.348, 1.821, 22.329], [8.268, 4.702, 16.342], [8.344, 9.602, 22.504], [1.347, 0.563, 23.907], [6.636, 5.75, 20.39], [1.506, 1.759, 20.191], [0.36, 10.076, 15.626], [-0.236, 0.575, 19.949], [-0.068, 4.235, 18.803], [6.267, 4.676, 14.908], [8.86, 3.173, 15.137], [5.708, 1.929, 15.063], [-0.364, 4.986, 16.748], [4.073, 3.695, 16.015], [4.033, 5.954, 14.701], [1.018, 10.527, 17.483], [3.137, 9.495, 18.092], [3.899, 9.985, 15.795], [4.708, 3.09, 18.717], [3.142, 1.536, 14.949], [5.208, 8.247, 18.524], [7.638, 1.199, 16.373], [7.44, 7.792, 16.595], [7.479, 5.655, 13.157], [0.227, 8.168, 12.742], [9.33, 9.185, 16.59], [0.523, 6.464, 15.036], [-0.494, 8.374, 20.615]]}, "notes_on_the_results": {"known_limit": "Where our DFT code holds a lanthanide's 4f shell in the core, it uses pslibrary's PAW files with an added f projector. That projector was set by agreement with VASP, so a repeat in VASP isn't wholly independent. "}, "run_times": ["melt and quench of 2 cells with the learned potential PET-MAD, 64 runs (164 atoms): 2,513 to 6,662 s each on 4 vCPUs (AMD EPYC, Intel Xeon).", "r²SCAN relaxation in our DFT code, 128 runs (164 atoms): 166 to 1,082 s each on 16 vCPUs (AMD EPYC, Intel Xeon).", "HSE06 single point in our DFT code, 4 runs (164 atoms): 564 to 1,004 s each on 16 vCPUs (AMD EPYC, Intel Xeon)."]}